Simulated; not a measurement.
{"series": "XPS shifts: oxygen vacancies in amorphous In–Ga–Zn oxides with Ga:Zn = 1:2", "what_changes": "In's share of the cations, and the rate of cooling where the members' names differ in it", "about": "These values are gathered from the members' own records, and the series may have further members that aren't given here. A pair of members is compared in the methods that have both. The methods disagree on it if two put it in opposite orders, each by more than any stated margin, and it's otherwise too close to tell if one is within that margin. Signs are counted likewise. A percentage is null where the mean size is within the margin. Agreement between methods doesn't show that they're right.", "quantities": [{"quantity": "the mean over a film of the Ga 2p shift of a metal with a share of the trapped electrons at charge 0, with the hole, in eV", "methods_and_checks": ["Plane-wave PAW DFT in VASP 6.6.1, with the potentials In_d, Ga_d_GW, Zn, O and H, at 450 eV, in a periodic amorphous cell of about 72 metal atoms, made self-consistent at the one k-point (¼, ¼, ¼). Each run begins with a rough one in PBEsol, which in a charged cell gives a BRMIX warning, as it starts from neutral atoms. Every run is a single point at a structure that r²SCAN relaxed in our DFT code, in a cell that a learned potential had quenched. A defect's structure is a minimum from a search about one site. It needn't be the lowest there, nor its charge the stable one. The cell has one defect for about 100 O, and a uniform background cancels any charge. Its O are matched to the perfect film's by the least movement, which also names any vacant site, and a distance from the defect is from the nearest of that site and its H. r²SCAN and LAK are meta-GGAs, and HSE06 is a screened hybrid. A shift is a core electron's binding energy, as XPS sees it, less its element's mean in the perfect cell. An initial-state shift has no hole, and is that of the depth of r²SCAN's 1s level, for the metals too. A shift with the hole comes from the cost in total energy of taking an electron from one atom's O 1s, In 3d, Ga 2p or Zn 2p shell and out of the cell, while the valence electrons relax, without spin, and the atoms and the other core electrons are held. That cost less the 1s level's depth is set against its mean over eight O, or two atoms of that metal, drawn at random from the perfect cell, and the difference is added to the initial-state shift. A defect's cell is aligned with the perfect one on the levels of the half of the atoms that lie furthest from the defect. The atoms described are any hydroxyl's O, the nearest metal to any H on metal and, where electrons are trapped, the nearby metal or pair of metals whose spheres gain most s electrons in r²SCAN. Beside an H, those must also match the metals that hold the electrons in our DFT code. If that leaves no O or no metal, the most changed one is added, which is that within 4 Å whose 1s level the defect moves most, up or down. In, Ga and Zn count as bonded to O within 2.65, 2.35 and 2.5 Å, and to H within 2.45, 2.2 and 2.25, and H to O within 1.3. An initial-state shift can have the wrong sign beside a defect: in our first 450 or so defects, r²SCAN's hole added 0.4 to 1.0 eV at a hydroxyl, and took 0.3 to 1.0 eV from a metal with trapped electrons, 0.2 ± 0.1 from a hydride's metal and 0.1 ± 0.2 from an O beside a vacancy. Beside a charged defect that was alone, with no free carriers, the shifts would be roughly 0.2 eV higher for each positive charge and lower for each negative one, which can be 100% of them, and that isn't added. The few drawn atoms leave the zero of the shifts with a hole unsure by about 0.04 eV, or 8% of a shift of 0.5 eV. In five defects' cells, a cutoff of 600 eV or four k-points moved r²SCAN's shifts by at most 0.01 eV, or 2% of their mean size. Between gases, such shifts were within about 5% of those of PySCF with all electrons, though each metal had only two or three gases. No larger cell was tried, and no second code has repeated a film. Against hydroxyls' measured O 1s shifts in eight crystalline hydroxides and oxyhydroxides, r²SCAN's were 14% (0.16 eV) off on average, mostly too small, which passes our bar of 25%. LAK's and HSE06's were 12% off. In amorphous InGaZnO₄, ZnGa₂O₄ and ZnAl₂O₄, seven separations of O 1s from a metal's line, less the same in that metal's own oxide, were 92% (0.23 eV) off in r²SCAN, which misses that bar, though the sources themselves scatter by 0.1 to 0.3 eV. The shifts of metal–metal bonds in GaSe and InSe had the right sign and were 33% too small, but are too few for a test. No shift at a vacancy or a hydride was checked. Sites with no such form, which can be most of them, give no value. Two sites that lead to one form count once, and a quantity is over those that have it in all its methods. The methods share their atoms, so they can agree on a difference that is only the sample's scatter."], "members": [{"member": "In:Ga:Zn = 0:1:2, cooled at 30 K/ps", "note": "Over 27 values, with a standard error of about 0.06. In 8, the form leaves a lasting rearrangement of the film.", "r²SCAN": -0.36, "LAK": -0.36, "HSE06": -0.39}, {"member": "In:Ga:Zn = 1:3:6, cooled at 10 K/ps", "note": "Over 29 values, with a standard error of about 0.06. In 4, the form leaves a lasting rearrangement of the film. In 2, the form lies over another that a wider search found at its site.", "r²SCAN": -0.37, "LAK": -0.39, "HSE06": -0.4}, {"member": "In:Ga:Zn = 1:1:2, cooled at 30 K/ps", "note": "Over 22 values, with a standard error of about 0.05. In 5, the form leaves a lasting rearrangement of the film.", "r²SCAN": -0.35, "LAK": -0.36, "HSE06": -0.38}, {"member": "In:Ga:Zn = 2:1:2, cooled at 10 K/ps", "note": "Over 15 values, with a standard error of about 0.07. In 1, the form is shallow in r²SCAN, and may ionise in a larger cell. In 1, the form leaves a lasting rearrangement of the film.", "r²SCAN": -0.33, "LAK": -0.35, "HSE06": -0.36}, {"member": "In:Ga:Zn = 3:1:2, cooled at 10 K/ps", "note": "Over 6 values, with a standard error of about 0.09. In 1, the form leaves a lasting rearrangement of the film.", "r²SCAN": -0.32, "LAK": -0.36, "HSE06": -0.35}], "agreement": {"margin": 0.13, "all methods": {"on_each_member's_sign": {"agree": 5, "disagree": 0}, "on_each_pair's_order": {"agree": 0, "disagree": 0}}, "LAK against r²SCAN": {"on_each_member's_sign": {"agree": 5, "disagree": 0}, "on_each_pair's_order": {"agree": 0, "disagree": 0}, "mean_difference": -0.018, "mean_absolute_difference_as_percent_of_the_mean_size": 5.2, "mean_absolute_difference_in_changes_between_members_as_percent_of_their_mean_size": null}, "HSE06 against r²SCAN": {"on_each_member's_sign": {"agree": 5, "disagree": 0}, "on_each_pair's_order": {"agree": 0, "disagree": 0}, "mean_difference": -0.03, "mean_absolute_difference_as_percent_of_the_mean_size": 8.7, "mean_absolute_difference_in_changes_between_members_as_percent_of_their_mean_size": null}}}, {"quantity": "the mean over a film of the Ga 2p shift of the most changed metal within 4 Å at charge +2, with the hole, in eV", "methods_and_checks": ["Plane-wave PAW DFT in VASP 6.6.1, with the potentials In_d, Ga_d_GW, Zn, O and H, at 450 eV, in a periodic amorphous cell of about 72 metal atoms, made self-consistent at the one k-point (¼, ¼, ¼). Each run begins with a rough one in PBEsol, which in a charged cell gives a BRMIX warning, as it starts from neutral atoms. Every run is a single point at a structure that r²SCAN relaxed in our DFT code, in a cell that a learned potential had quenched. A defect's structure is a minimum from a search about one site. It needn't be the lowest there, nor its charge the stable one. The cell has one defect for about 100 O, and a uniform background cancels any charge. Its O are matched to the perfect film's by the least movement, which also names any vacant site, and a distance from the defect is from the nearest of that site and its H. r²SCAN and LAK are meta-GGAs, and HSE06 is a screened hybrid. A shift is a core electron's binding energy, as XPS sees it, less its element's mean in the perfect cell. An initial-state shift has no hole, and is that of the depth of r²SCAN's 1s level, for the metals too. A shift with the hole comes from the cost in total energy of taking an electron from one atom's O 1s, In 3d, Ga 2p or Zn 2p shell and out of the cell, while the valence electrons relax, without spin, and the atoms and the other core electrons are held. That cost less the 1s level's depth is set against its mean over eight O, or two atoms of that metal, drawn at random from the perfect cell, and the difference is added to the initial-state shift. A defect's cell is aligned with the perfect one on the levels of the half of the atoms that lie furthest from the defect. The atoms described are any hydroxyl's O, the nearest metal to any H on metal and, where electrons are trapped, the nearby metal or pair of metals whose spheres gain most s electrons in r²SCAN. Beside an H, those must also match the metals that hold the electrons in our DFT code. If that leaves no O or no metal, the most changed one is added, which is that within 4 Å whose 1s level the defect moves most, up or down. In, Ga and Zn count as bonded to O within 2.65, 2.35 and 2.5 Å, and to H within 2.45, 2.2 and 2.25, and H to O within 1.3. An initial-state shift can have the wrong sign beside a defect: in our first 450 or so defects, r²SCAN's hole added 0.4 to 1.0 eV at a hydroxyl, and took 0.3 to 1.0 eV from a metal with trapped electrons, 0.2 ± 0.1 from a hydride's metal and 0.1 ± 0.2 from an O beside a vacancy. Beside a charged defect that was alone, with no free carriers, the shifts would be roughly 0.2 eV higher for each positive charge and lower for each negative one, which can be 100% of them, and that isn't added. The few drawn atoms leave the zero of the shifts with a hole unsure by about 0.04 eV, or 8% of a shift of 0.5 eV. In five defects' cells, a cutoff of 600 eV or four k-points moved r²SCAN's shifts by at most 0.01 eV, or 2% of their mean size. Between gases, such shifts were within about 5% of those of PySCF with all electrons, though each metal had only two or three gases. No larger cell was tried, and no second code has repeated a film. Against hydroxyls' measured O 1s shifts in eight crystalline hydroxides and oxyhydroxides, r²SCAN's were 14% (0.16 eV) off on average, mostly too small, which passes our bar of 25%. LAK's and HSE06's were 12% off. In amorphous InGaZnO₄, ZnGa₂O₄ and ZnAl₂O₄, seven separations of O 1s from a metal's line, less the same in that metal's own oxide, were 92% (0.23 eV) off in r²SCAN, which misses that bar, though the sources themselves scatter by 0.1 to 0.3 eV. The shifts of metal–metal bonds in GaSe and InSe had the right sign and were 33% too small, but are too few for a test. No shift at a vacancy or a hydride was checked. Sites with no such form, which can be most of them, give no value. Two sites that lead to one form count once, and a quantity is over those that have it in all its methods. The methods share their atoms, so they can agree on a difference that is only the sample's scatter."], "members": [{"member": "In:Ga:Zn = 0:1:2, cooled at 30 K/ps", "note": "Over 6 values, with a standard error of about 0.20. In 3, the form leaves a lasting rearrangement of the film. In 3, the form lies over another that a wider search found at its site.", "r²SCAN": 0.4, "LAK": 0.39, "HSE06": 0.47}, {"member": "In:Ga:Zn = 1:3:6, cooled at 10 K/ps", "note": "Over 7 values, with a standard error of about 0.16. In 3, the form lies over another that a wider search found at its site. In 4, the form leaves a lasting rearrangement of the film.", "r²SCAN": 0.42, "LAK": 0.42, "HSE06": 0.48}, {"member": "In:Ga:Zn = 1:1:2, cooled at 30 K/ps", "note": "Over 6 values, with a standard error of about 0.12. In 5, the form leaves a lasting rearrangement of the film. In 1, the form relaxes to another structure in HSE06. In 1, the form lies over another that a wider search found at its site.", "r²SCAN": 0.53, "LAK": 0.54, "HSE06": 0.59}, {"member": "In:Ga:Zn = 2:1:2, cooled at 10 K/ps", "note": "Over 4 values, with a standard error of about 0.10. In 3, the form lies over another that a wider search found at its site. In 1, the form leaves a lasting rearrangement of the film.", "r²SCAN": 0.46, "LAK": 0.48, "HSE06": 0.5}], "agreement": {"margin": 0.28, "all methods": {"on_each_member's_sign": {"agree": 4, "disagree": 0}, "on_each_pair's_order": {"agree": 0, "disagree": 0, "too_close_to_tell": 6}}, "LAK against r²SCAN": {"on_each_member's_sign": {"agree": 4, "disagree": 0}, "on_each_pair's_order": {"agree": 0, "disagree": 0, "too_close_to_tell": 6}, "mean_difference": 0.005, "mean_absolute_difference_as_percent_of_the_mean_size": 2.2, "mean_absolute_difference_in_changes_between_members_as_percent_of_their_mean_size": null}, "HSE06 against r²SCAN": {"on_each_member's_sign": {"agree": 4, "disagree": 0}, "on_each_pair's_order": {"agree": 0, "disagree": 0, "too_close_to_tell": 6}, "mean_difference": 0.0575, "mean_absolute_difference_as_percent_of_the_mean_size": 12.7, "mean_absolute_difference_in_changes_between_members_as_percent_of_their_mean_size": null}}}, {"quantity": "the mean over a film of the O 1s shift of the most changed O within 4 Å at charge +2, with the hole, in eV", "methods_and_checks": ["Plane-wave PAW DFT in VASP 6.6.1, with the potentials In_d, Ga_d_GW, Zn, O and H, at 450 eV, in a periodic amorphous cell of about 72 metal atoms, made self-consistent at the one k-point (¼, ¼, ¼). Each run begins with a rough one in PBEsol, which in a charged cell gives a BRMIX warning, as it starts from neutral atoms. Every run is a single point at a structure that r²SCAN relaxed in our DFT code, in a cell that a learned potential had quenched. A defect's structure is a minimum from a search about one site. It needn't be the lowest there, nor its charge the stable one. The cell has one defect for about 100 O, and a uniform background cancels any charge. Its O are matched to the perfect film's by the least movement, which also names any vacant site, and a distance from the defect is from the nearest of that site and its H. r²SCAN and LAK are meta-GGAs, and HSE06 is a screened hybrid. A shift is a core electron's binding energy, as XPS sees it, less its element's mean in the perfect cell. An initial-state shift has no hole, and is that of the depth of r²SCAN's 1s level, for the metals too. A shift with the hole comes from the cost in total energy of taking an electron from one atom's O 1s, In 3d, Ga 2p or Zn 2p shell and out of the cell, while the valence electrons relax, without spin, and the atoms and the other core electrons are held. That cost less the 1s level's depth is set against its mean over eight O, or two atoms of that metal, drawn at random from the perfect cell, and the difference is added to the initial-state shift. A defect's cell is aligned with the perfect one on the levels of the half of the atoms that lie furthest from the defect. The atoms described are any hydroxyl's O, the nearest metal to any H on metal and, where electrons are trapped, the nearby metal or pair of metals whose spheres gain most s electrons in r²SCAN. Beside an H, those must also match the metals that hold the electrons in our DFT code. If that leaves no O or no metal, the most changed one is added, which is that within 4 Å whose 1s level the defect moves most, up or down. In, Ga and Zn count as bonded to O within 2.65, 2.35 and 2.5 Å, and to H within 2.45, 2.2 and 2.25, and H to O within 1.3. An initial-state shift can have the wrong sign beside a defect: in our first 450 or so defects, r²SCAN's hole added 0.4 to 1.0 eV at a hydroxyl, and took 0.3 to 1.0 eV from a metal with trapped electrons, 0.2 ± 0.1 from a hydride's metal and 0.1 ± 0.2 from an O beside a vacancy. Beside a charged defect that was alone, with no free carriers, the shifts would be roughly 0.2 eV higher for each positive charge and lower for each negative one, which can be 100% of them, and that isn't added. The few drawn atoms leave the zero of the shifts with a hole unsure by about 0.04 eV, or 8% of a shift of 0.5 eV. In five defects' cells, a cutoff of 600 eV or four k-points moved r²SCAN's shifts by at most 0.01 eV, or 2% of their mean size. Between gases, such shifts were within about 5% of those of PySCF with all electrons, though each metal had only two or three gases. No larger cell was tried, and no second code has repeated a film. Against hydroxyls' measured O 1s shifts in eight crystalline hydroxides and oxyhydroxides, r²SCAN's were 14% (0.16 eV) off on average, mostly too small, which passes our bar of 25%. LAK's and HSE06's were 12% off. In amorphous InGaZnO₄, ZnGa₂O₄ and ZnAl₂O₄, seven separations of O 1s from a metal's line, less the same in that metal's own oxide, were 92% (0.23 eV) off in r²SCAN, which misses that bar, though the sources themselves scatter by 0.1 to 0.3 eV. The shifts of metal–metal bonds in GaSe and InSe had the right sign and were 33% too small, but are too few for a test. No shift at a vacancy or a hydride was checked. Sites with no such form, which can be most of them, give no value. Two sites that lead to one form count once, and a quantity is over those that have it in all its methods. The methods share their atoms, so they can agree on a difference that is only the sample's scatter."], "members": [{"member": "In:Ga:Zn = 0:1:2, cooled at 30 K/ps", "note": "Over 31 values, with a standard error of about 0.10. In 6, the form lies over another that a wider search found at its site. In 18, the form leaves a lasting rearrangement of the film.", "r²SCAN": 0.33, "LAK": 0.34, "HSE06": 0.35}, {"member": "In:Ga:Zn = 1:3:6, cooled at 10 K/ps", "note": "Over 37 values, with a standard error of about 0.09. In 10, the form lies over another that a wider search found at its site. In 20, the form leaves a lasting rearrangement of the film. In 1, the form relaxes to another structure in HSE06.", "r²SCAN": 0.35, "LAK": 0.36, "HSE06": 0.37}, {"member": "In:Ga:Zn = 1:1:2, cooled at 30 K/ps", "note": "Over 35 values, with a standard error of about 0.08. In 18, the form leaves a lasting rearrangement of the film. In 1, the form relaxes to another structure in HSE06. In 6, the form lies over another that a wider search found at its site.", "r²SCAN": 0.33, "LAK": 0.34, "HSE06": 0.35}, {"member": "In:Ga:Zn = 2:1:2, cooled at 10 K/ps", "note": "Over 31 values, with a standard error of about 0.08. In 12, the form leaves a lasting rearrangement of the film. In 7, the form lies over another that a wider search found at its site.", "r²SCAN": 0.36, "LAK": 0.38, "HSE06": 0.39}, {"member": "In:Ga:Zn = 3:1:2, cooled at 10 K/ps", "note": "Over 29 values, with a standard error of about 0.07. In 2, the form lies over another that a wider search found at its site. In 10, the form leaves a lasting rearrangement of the film. In 1, the form relaxes to another structure in HSE06.", "r²SCAN": 0.42, "LAK": 0.44, "HSE06": 0.44}], "agreement": {"margin": 0.14, "all methods": {"on_each_member's_sign": {"agree": 5, "disagree": 0}, "on_each_pair's_order": {"agree": 0, "disagree": 0}}, "LAK against r²SCAN": {"on_each_member's_sign": {"agree": 5, "disagree": 0}, "on_each_pair's_order": {"agree": 0, "disagree": 0}, "mean_difference": 0.014, "mean_absolute_difference_as_percent_of_the_mean_size": 3.9, "mean_absolute_difference_in_changes_between_members_as_percent_of_their_mean_size": null}, "HSE06 against r²SCAN": {"on_each_member's_sign": {"agree": 5, "disagree": 0}, "on_each_pair's_order": {"agree": 0, "disagree": 0}, "mean_difference": 0.022, "mean_absolute_difference_as_percent_of_the_mean_size": 6.1, "mean_absolute_difference_in_changes_between_members_as_percent_of_their_mean_size": null}}}, {"quantity": "the mean over a film of the O 1s shift of the most changed O within 4 Å at charge 0, with the hole, in eV", "methods_and_checks": ["Plane-wave PAW DFT in VASP 6.6.1, with the potentials In_d, Ga_d_GW, Zn, O and H, at 450 eV, in a periodic amorphous cell of about 72 metal atoms, made self-consistent at the one k-point (¼, ¼, ¼). Each run begins with a rough one in PBEsol, which in a charged cell gives a BRMIX warning, as it starts from neutral atoms. Every run is a single point at a structure that r²SCAN relaxed in our DFT code, in a cell that a learned potential had quenched. A defect's structure is a minimum from a search about one site. It needn't be the lowest there, nor its charge the stable one. The cell has one defect for about 100 O, and a uniform background cancels any charge. Its O are matched to the perfect film's by the least movement, which also names any vacant site, and a distance from the defect is from the nearest of that site and its H. r²SCAN and LAK are meta-GGAs, and HSE06 is a screened hybrid. A shift is a core electron's binding energy, as XPS sees it, less its element's mean in the perfect cell. An initial-state shift has no hole, and is that of the depth of r²SCAN's 1s level, for the metals too. A shift with the hole comes from the cost in total energy of taking an electron from one atom's O 1s, In 3d, Ga 2p or Zn 2p shell and out of the cell, while the valence electrons relax, without spin, and the atoms and the other core electrons are held. That cost less the 1s level's depth is set against its mean over eight O, or two atoms of that metal, drawn at random from the perfect cell, and the difference is added to the initial-state shift. A defect's cell is aligned with the perfect one on the levels of the half of the atoms that lie furthest from the defect. The atoms described are any hydroxyl's O, the nearest metal to any H on metal and, where electrons are trapped, the nearby metal or pair of metals whose spheres gain most s electrons in r²SCAN. Beside an H, those must also match the metals that hold the electrons in our DFT code. If that leaves no O or no metal, the most changed one is added, which is that within 4 Å whose 1s level the defect moves most, up or down. In, Ga and Zn count as bonded to O within 2.65, 2.35 and 2.5 Å, and to H within 2.45, 2.2 and 2.25, and H to O within 1.3. An initial-state shift can have the wrong sign beside a defect: in our first 450 or so defects, r²SCAN's hole added 0.4 to 1.0 eV at a hydroxyl, and took 0.3 to 1.0 eV from a metal with trapped electrons, 0.2 ± 0.1 from a hydride's metal and 0.1 ± 0.2 from an O beside a vacancy. Beside a charged defect that was alone, with no free carriers, the shifts would be roughly 0.2 eV higher for each positive charge and lower for each negative one, which can be 100% of them, and that isn't added. The few drawn atoms leave the zero of the shifts with a hole unsure by about 0.04 eV, or 8% of a shift of 0.5 eV. In five defects' cells, a cutoff of 600 eV or four k-points moved r²SCAN's shifts by at most 0.01 eV, or 2% of their mean size. Between gases, such shifts were within about 5% of those of PySCF with all electrons, though each metal had only two or three gases. No larger cell was tried, and no second code has repeated a film. Against hydroxyls' measured O 1s shifts in eight crystalline hydroxides and oxyhydroxides, r²SCAN's were 14% (0.16 eV) off on average, mostly too small, which passes our bar of 25%. LAK's and HSE06's were 12% off. In amorphous InGaZnO₄, ZnGa₂O₄ and ZnAl₂O₄, seven separations of O 1s from a metal's line, less the same in that metal's own oxide, were 92% (0.23 eV) off in r²SCAN, which misses that bar, though the sources themselves scatter by 0.1 to 0.3 eV. The shifts of metal–metal bonds in GaSe and InSe had the right sign and were 33% too small, but are too few for a test. No shift at a vacancy or a hydride was checked. Sites with no such form, which can be most of them, give no value. Two sites that lead to one form count once, and a quantity is over those that have it in all its methods. The methods share their atoms, so they can agree on a difference that is only the sample's scatter."], "members": [{"member": "In:Ga:Zn = 0:1:2, cooled at 30 K/ps", "note": "Over 28 values, with a standard error of about 0.11. In 7, the form leaves a lasting rearrangement of the film.", "r²SCAN": -0.22, "LAK": -0.23, "HSE06": -0.24}, {"member": "In:Ga:Zn = 1:3:6, cooled at 10 K/ps", "note": "Over 33 values, with a standard error of about 0.07. In 4, the form leaves a lasting rearrangement of the film. In 1, the form lies over another that a wider search found at its site. In 3, the form is shallow in r²SCAN, and may ionise in a larger cell.", "r²SCAN": -0.02, "LAK": -0.04, "HSE06": -0.03}, {"member": "In:Ga:Zn = 1:1:2, cooled at 30 K/ps", "note": "Over 32 values, with a standard error of about 0.08. In 6, the form leaves a lasting rearrangement of the film. In 1, the form relaxes to another structure in HSE06. In 1, the form is shallow in r²SCAN, and may ionise in a larger cell.", "r²SCAN": -0.06, "LAK": -0.07, "HSE06": -0.08}, {"member": "In:Ga:Zn = 2:1:2, cooled at 10 K/ps", "note": "Over 27 values, with a standard error of about 0.05. In 5, the form is shallow in r²SCAN, and may ionise in a larger cell. In 1, the form leaves a lasting rearrangement of the film.", "r²SCAN": 0.0, "LAK": -0.01, "HSE06": -0.01}, {"member": "In:Ga:Zn = 3:1:2, cooled at 10 K/ps", "note": "Over 24 values, with a standard error of about 0.08. In 8, the form is shallow in r²SCAN, and may ionise in a larger cell. In 6, the form leaves a lasting rearrangement of the film.", "r²SCAN": 0.03, "LAK": 0.0, "HSE06": 0.01}], "agreement": {"margin": 0.15, "all methods": {"on_each_member's_sign": {"agree": 1, "disagree": 0, "too_close_to_tell": 4}, "on_each_pair's_order": {"agree": 4, "disagree": 0, "too_close_to_tell": 6}}, "LAK against r²SCAN": {"on_each_member's_sign": {"agree": 1, "disagree": 0, "too_close_to_tell": 4}, "on_each_pair's_order": {"agree": 4, "disagree": 0, "too_close_to_tell": 6}, "mean_difference": -0.016, "mean_absolute_difference_as_percent_of_the_mean_size": null, "mean_absolute_difference_in_changes_between_members_as_percent_of_their_mean_size": null}, "HSE06 against r²SCAN": {"on_each_member's_sign": {"agree": 1, "disagree": 0, "too_close_to_tell": 4}, "on_each_pair's_order": {"agree": 4, "disagree": 0, "too_close_to_tell": 6}, "mean_difference": -0.016, "mean_absolute_difference_as_percent_of_the_mean_size": null, "mean_absolute_difference_in_changes_between_members_as_percent_of_their_mean_size": null}}}, {"quantity": "the mean over a film of the Zn 2p shift of a metal with a share of the trapped electrons at charge 0, with the hole, in eV", "methods_and_checks": ["Plane-wave PAW DFT in VASP 6.6.1, with the potentials In_d, Ga_d_GW, Zn, O and H, at 450 eV, in a periodic amorphous cell of about 72 metal atoms, made self-consistent at the one k-point (¼, ¼, ¼). Each run begins with a rough one in PBEsol, which in a charged cell gives a BRMIX warning, as it starts from neutral atoms. Every run is a single point at a structure that r²SCAN relaxed in our DFT code, in a cell that a learned potential had quenched. A defect's structure is a minimum from a search about one site. It needn't be the lowest there, nor its charge the stable one. The cell has one defect for about 100 O, and a uniform background cancels any charge. Its O are matched to the perfect film's by the least movement, which also names any vacant site, and a distance from the defect is from the nearest of that site and its H. r²SCAN and LAK are meta-GGAs, and HSE06 is a screened hybrid. A shift is a core electron's binding energy, as XPS sees it, less its element's mean in the perfect cell. An initial-state shift has no hole, and is that of the depth of r²SCAN's 1s level, for the metals too. A shift with the hole comes from the cost in total energy of taking an electron from one atom's O 1s, In 3d, Ga 2p or Zn 2p shell and out of the cell, while the valence electrons relax, without spin, and the atoms and the other core electrons are held. That cost less the 1s level's depth is set against its mean over eight O, or two atoms of that metal, drawn at random from the perfect cell, and the difference is added to the initial-state shift. A defect's cell is aligned with the perfect one on the levels of the half of the atoms that lie furthest from the defect. The atoms described are any hydroxyl's O, the nearest metal to any H on metal and, where electrons are trapped, the nearby metal or pair of metals whose spheres gain most s electrons in r²SCAN. Beside an H, those must also match the metals that hold the electrons in our DFT code. If that leaves no O or no metal, the most changed one is added, which is that within 4 Å whose 1s level the defect moves most, up or down. In, Ga and Zn count as bonded to O within 2.65, 2.35 and 2.5 Å, and to H within 2.45, 2.2 and 2.25, and H to O within 1.3. An initial-state shift can have the wrong sign beside a defect: in our first 450 or so defects, r²SCAN's hole added 0.4 to 1.0 eV at a hydroxyl, and took 0.3 to 1.0 eV from a metal with trapped electrons, 0.2 ± 0.1 from a hydride's metal and 0.1 ± 0.2 from an O beside a vacancy. Beside a charged defect that was alone, with no free carriers, the shifts would be roughly 0.2 eV higher for each positive charge and lower for each negative one, which can be 100% of them, and that isn't added. The few drawn atoms leave the zero of the shifts with a hole unsure by about 0.04 eV, or 8% of a shift of 0.5 eV. In five defects' cells, a cutoff of 600 eV or four k-points moved r²SCAN's shifts by at most 0.01 eV, or 2% of their mean size. Between gases, such shifts were within about 5% of those of PySCF with all electrons, though each metal had only two or three gases. No larger cell was tried, and no second code has repeated a film. Against hydroxyls' measured O 1s shifts in eight crystalline hydroxides and oxyhydroxides, r²SCAN's were 14% (0.16 eV) off on average, mostly too small, which passes our bar of 25%. LAK's and HSE06's were 12% off. In amorphous InGaZnO₄, ZnGa₂O₄ and ZnAl₂O₄, seven separations of O 1s from a metal's line, less the same in that metal's own oxide, were 92% (0.23 eV) off in r²SCAN, which misses that bar, though the sources themselves scatter by 0.1 to 0.3 eV. The shifts of metal–metal bonds in GaSe and InSe had the right sign and were 33% too small, but are too few for a test. No shift at a vacancy or a hydride was checked. Sites with no such form, which can be most of them, give no value. Two sites that lead to one form count once, and a quantity is over those that have it in all its methods. The methods share their atoms, so they can agree on a difference that is only the sample's scatter."], "members": [{"member": "In:Ga:Zn = 0:1:2, cooled at 30 K/ps", "note": "Over 24 values, with a standard error of about 0.05. In 6, the form leaves a lasting rearrangement of the film.", "r²SCAN": 0.02, "LAK": 0.0, "HSE06": -0.04}, {"member": "In:Ga:Zn = 1:3:6, cooled at 10 K/ps", "note": "Over 23 values, with a standard error of about 0.05. In 4, the form leaves a lasting rearrangement of the film. In 2, the form is shallow in r²SCAN, and may ionise in a larger cell.", "r²SCAN": 0.05, "LAK": 0.02, "HSE06": -0.01}, {"member": "In:Ga:Zn = 1:1:2, cooled at 30 K/ps", "note": "Over 10 values, with a standard error of about 0.09. In 4, the form leaves a lasting rearrangement of the film. In 1, the form is shallow in r²SCAN, and may ionise in a larger cell.", "r²SCAN": -0.13, "LAK": -0.2, "HSE06": -0.19}, {"member": "In:Ga:Zn = 2:1:2, cooled at 10 K/ps", "note": "Over 11 values, with a standard error of about 0.07. In 1, the form is shallow in r²SCAN, and may ionise in a larger cell. In 1, the form leaves a lasting rearrangement of the film.", "r²SCAN": 0.06, "LAK": 0.01, "HSE06": 0.01}], "agreement": {"margin": 0.13, "all methods": {"on_each_member's_sign": {"agree": 0, "disagree": 0, "too_close_to_tell": 4}, "on_each_pair's_order": {"agree": 3, "disagree": 0, "too_close_to_tell": 3}}, "LAK against r²SCAN": {"on_each_member's_sign": {"agree": 0, "disagree": 0, "too_close_to_tell": 4}, "on_each_pair's_order": {"agree": 3, "disagree": 0, "too_close_to_tell": 3}, "mean_difference": -0.0425, "mean_absolute_difference_as_percent_of_the_mean_size": null, "mean_absolute_difference_in_changes_between_members_as_percent_of_their_mean_size": null}, "HSE06 against r²SCAN": {"on_each_member's_sign": {"agree": 0, "disagree": 0, "too_close_to_tell": 4}, "on_each_pair's_order": {"agree": 3, "disagree": 0, "too_close_to_tell": 3}, "mean_difference": -0.0575, "mean_absolute_difference_as_percent_of_the_mean_size": null, "mean_absolute_difference_in_changes_between_members_as_percent_of_their_mean_size": null}}}, {"quantity": "the mean over a film of the Zn 2p shift of the most changed metal within 4 Å at charge +2, with the hole, in eV", "methods_and_checks": ["Plane-wave PAW DFT in VASP 6.6.1, with the potentials In_d, Ga_d_GW, Zn, O and H, at 450 eV, in a periodic amorphous cell of about 72 metal atoms, made self-consistent at the one k-point (¼, ¼, ¼). Each run begins with a rough one in PBEsol, which in a charged cell gives a BRMIX warning, as it starts from neutral atoms. Every run is a single point at a structure that r²SCAN relaxed in our DFT code, in a cell that a learned potential had quenched. A defect's structure is a minimum from a search about one site. It needn't be the lowest there, nor its charge the stable one. The cell has one defect for about 100 O, and a uniform background cancels any charge. Its O are matched to the perfect film's by the least movement, which also names any vacant site, and a distance from the defect is from the nearest of that site and its H. r²SCAN and LAK are meta-GGAs, and HSE06 is a screened hybrid. A shift is a core electron's binding energy, as XPS sees it, less its element's mean in the perfect cell. An initial-state shift has no hole, and is that of the depth of r²SCAN's 1s level, for the metals too. A shift with the hole comes from the cost in total energy of taking an electron from one atom's O 1s, In 3d, Ga 2p or Zn 2p shell and out of the cell, while the valence electrons relax, without spin, and the atoms and the other core electrons are held. That cost less the 1s level's depth is set against its mean over eight O, or two atoms of that metal, drawn at random from the perfect cell, and the difference is added to the initial-state shift. A defect's cell is aligned with the perfect one on the levels of the half of the atoms that lie furthest from the defect. The atoms described are any hydroxyl's O, the nearest metal to any H on metal and, where electrons are trapped, the nearby metal or pair of metals whose spheres gain most s electrons in r²SCAN. Beside an H, those must also match the metals that hold the electrons in our DFT code. If that leaves no O or no metal, the most changed one is added, which is that within 4 Å whose 1s level the defect moves most, up or down. In, Ga and Zn count as bonded to O within 2.65, 2.35 and 2.5 Å, and to H within 2.45, 2.2 and 2.25, and H to O within 1.3. An initial-state shift can have the wrong sign beside a defect: in our first 450 or so defects, r²SCAN's hole added 0.4 to 1.0 eV at a hydroxyl, and took 0.3 to 1.0 eV from a metal with trapped electrons, 0.2 ± 0.1 from a hydride's metal and 0.1 ± 0.2 from an O beside a vacancy. Beside a charged defect that was alone, with no free carriers, the shifts would be roughly 0.2 eV higher for each positive charge and lower for each negative one, which can be 100% of them, and that isn't added. The few drawn atoms leave the zero of the shifts with a hole unsure by about 0.04 eV, or 8% of a shift of 0.5 eV. In five defects' cells, a cutoff of 600 eV or four k-points moved r²SCAN's shifts by at most 0.01 eV, or 2% of their mean size. Between gases, such shifts were within about 5% of those of PySCF with all electrons, though each metal had only two or three gases. No larger cell was tried, and no second code has repeated a film. Against hydroxyls' measured O 1s shifts in eight crystalline hydroxides and oxyhydroxides, r²SCAN's were 14% (0.16 eV) off on average, mostly too small, which passes our bar of 25%. LAK's and HSE06's were 12% off. In amorphous InGaZnO₄, ZnGa₂O₄ and ZnAl₂O₄, seven separations of O 1s from a metal's line, less the same in that metal's own oxide, were 92% (0.23 eV) off in r²SCAN, which misses that bar, though the sources themselves scatter by 0.1 to 0.3 eV. The shifts of metal–metal bonds in GaSe and InSe had the right sign and were 33% too small, but are too few for a test. No shift at a vacancy or a hydride was checked. Sites with no such form, which can be most of them, give no value. Two sites that lead to one form count once, and a quantity is over those that have it in all its methods. The methods share their atoms, so they can agree on a difference that is only the sample's scatter."], "members": [{"member": "In:Ga:Zn = 0:1:2, cooled at 30 K/ps", "note": "Over 25 values, with a standard error of about 0.09. In 3, the form lies over another that a wider search found at its site. In 15, the form leaves a lasting rearrangement of the film.", "r²SCAN": 0.51, "LAK": 0.51, "HSE06": 0.54}, {"member": "In:Ga:Zn = 1:3:6, cooled at 10 K/ps", "note": "Over 24 values, with a standard error of about 0.09. In 12, the form leaves a lasting rearrangement of the film. In 7, the form lies over another that a wider search found at its site. In 1, the form relaxes to another structure in HSE06."}, {"member": "In:Ga:Zn = 1:1:2, cooled at 30 K/ps", "note": "Over 22 values, with a standard error of about 0.06. In 8, the form leaves a lasting rearrangement of the film. In 5, the form lies over another that a wider search found at its site.", "LAK": 0.7, "HSE06": 0.77}, {"member": "In:Ga:Zn = 2:1:2, cooled at 10 K/ps", "note": "Over 12 values, with a standard error of about 0.16. In 5, the form leaves a lasting rearrangement of the film. In 1, the form lies over another that a wider search found at its site.", "r²SCAN": 0.31, "LAK": 0.29, "HSE06": 0.34}, {"member": "In:Ga:Zn = 3:1:2, cooled at 10 K/ps", "note": "Over 12 values, with a standard error of about 0.08. In 2, the form lies over another that a wider search found at its site. In 5, the form leaves a lasting rearrangement of the film.", "r²SCAN": 0.5, "LAK": 0.52, "HSE06": 0.53}]}, {"quantity": "the mean over a film of the change from the perfect film in the mean initial-state shift of the O within 4 Å of the defect at charge +2, in eV", "methods_and_checks": ["Plane-wave PAW DFT in VASP 6.6.1, with the potentials In_d, Ga_d_GW, Zn, O and H, at 450 eV, in a periodic amorphous cell of about 72 metal atoms, made self-consistent at the one k-point (¼, ¼, ¼). Each run begins with a rough one in PBEsol, which in a charged cell gives a BRMIX warning, as it starts from neutral atoms. Every run is a single point at a structure that r²SCAN relaxed in our DFT code, in a cell that a learned potential had quenched. A defect's structure is a minimum from a search about one site. It needn't be the lowest there, nor its charge the stable one. The cell has one defect for about 100 O, and a uniform background cancels any charge. Its O are matched to the perfect film's by the least movement, which also names any vacant site, and a distance from the defect is from the nearest of that site and its H. r²SCAN and LAK are meta-GGAs, and HSE06 is a screened hybrid. A shift is a core electron's binding energy, as XPS sees it, less its element's mean in the perfect cell. An initial-state shift has no hole, and is that of the depth of r²SCAN's 1s level, for the metals too. A shift with the hole comes from the cost in total energy of taking an electron from one atom's O 1s, In 3d, Ga 2p or Zn 2p shell and out of the cell, while the valence electrons relax, without spin, and the atoms and the other core electrons are held. That cost less the 1s level's depth is set against its mean over eight O, or two atoms of that metal, drawn at random from the perfect cell, and the difference is added to the initial-state shift. A defect's cell is aligned with the perfect one on the levels of the half of the atoms that lie furthest from the defect. The atoms described are any hydroxyl's O, the nearest metal to any H on metal and, where electrons are trapped, the nearby metal or pair of metals whose spheres gain most s electrons in r²SCAN. Beside an H, those must also match the metals that hold the electrons in our DFT code. If that leaves no O or no metal, the most changed one is added, which is that within 4 Å whose 1s level the defect moves most, up or down. In, Ga and Zn count as bonded to O within 2.65, 2.35 and 2.5 Å, and to H within 2.45, 2.2 and 2.25, and H to O within 1.3. An initial-state shift can have the wrong sign beside a defect: in our first 450 or so defects, r²SCAN's hole added 0.4 to 1.0 eV at a hydroxyl, and took 0.3 to 1.0 eV from a metal with trapped electrons, 0.2 ± 0.1 from a hydride's metal and 0.1 ± 0.2 from an O beside a vacancy. Beside a charged defect that was alone, with no free carriers, the shifts would be roughly 0.2 eV higher for each positive charge and lower for each negative one, which can be 100% of them, and that isn't added. The few drawn atoms leave the zero of the shifts with a hole unsure by about 0.04 eV, or 8% of a shift of 0.5 eV. In five defects' cells, a cutoff of 600 eV or four k-points moved r²SCAN's shifts by at most 0.01 eV, or 2% of their mean size. Between gases, such shifts were within about 5% of those of PySCF with all electrons, though each metal had only two or three gases. No larger cell was tried, and no second code has repeated a film. Against hydroxyls' measured O 1s shifts in eight crystalline hydroxides and oxyhydroxides, r²SCAN's were 14% (0.16 eV) off on average, mostly too small, which passes our bar of 25%. LAK's and HSE06's were 12% off. In amorphous InGaZnO₄, ZnGa₂O₄ and ZnAl₂O₄, seven separations of O 1s from a metal's line, less the same in that metal's own oxide, were 92% (0.23 eV) off in r²SCAN, which misses that bar, though the sources themselves scatter by 0.1 to 0.3 eV. The shifts of metal–metal bonds in GaSe and InSe had the right sign and were 33% too small, but are too few for a test. No shift at a vacancy or a hydride was checked. Sites with no such form, which can be most of them, give no value. Two sites that lead to one form count once, and a quantity is over those that have it in all its methods. The methods share their atoms, so they can agree on a difference that is only the sample's scatter."], "members": [{"member": "In:Ga:Zn = 0:1:2, cooled at 30 K/ps", "note": "Over 31 values, with a standard error of about 0.03. In 6, the form lies over another that a wider search found at its site. In 18, the form leaves a lasting rearrangement of the film.", "r²SCAN": 0.15}, {"member": "In:Ga:Zn = 1:3:6, cooled at 10 K/ps", "note": "Over 37 values, with a standard error of about 0.02. In 10, the form lies over another that a wider search found at its site. In 20, the form leaves a lasting rearrangement of the film. In 1, the form relaxes to another structure in HSE06.", "r²SCAN": 0.15}, {"member": "In:Ga:Zn = 1:1:2, cooled at 30 K/ps", "note": "Over 35 values, with a standard error of about 0.03. In 18, the form leaves a lasting rearrangement of the film. In 1, the form relaxes to another structure in HSE06. In 6, the form lies over another that a wider search found at its site.", "r²SCAN": 0.21}, {"member": "In:Ga:Zn = 2:1:2, cooled at 10 K/ps", "note": "Over 31 values, with a standard error of about 0.03. In 12, the form leaves a lasting rearrangement of the film. In 7, the form lies over another that a wider search found at its site.", "r²SCAN": 0.18}, {"member": "In:Ga:Zn = 3:1:2, cooled at 10 K/ps", "note": "Over 29 values, with a standard error of about 0.02. In 2, the form lies over another that a wider search found at its site. In 10, the form leaves a lasting rearrangement of the film. In 1, the form relaxes to another structure in HSE06.", "r²SCAN": 0.18}]}, {"quantity": "the mean over a film of the change from the perfect film in the mean initial-state shift of the O within 4 Å of the defect at charge 0, in eV", "methods_and_checks": ["Plane-wave PAW DFT in VASP 6.6.1, with the potentials In_d, Ga_d_GW, Zn, O and H, at 450 eV, in a periodic amorphous cell of about 72 metal atoms, made self-consistent at the one k-point (¼, ¼, ¼). Each run begins with a rough one in PBEsol, which in a charged cell gives a BRMIX warning, as it starts from neutral atoms. Every run is a single point at a structure that r²SCAN relaxed in our DFT code, in a cell that a learned potential had quenched. A defect's structure is a minimum from a search about one site. It needn't be the lowest there, nor its charge the stable one. The cell has one defect for about 100 O, and a uniform background cancels any charge. Its O are matched to the perfect film's by the least movement, which also names any vacant site, and a distance from the defect is from the nearest of that site and its H. r²SCAN and LAK are meta-GGAs, and HSE06 is a screened hybrid. A shift is a core electron's binding energy, as XPS sees it, less its element's mean in the perfect cell. An initial-state shift has no hole, and is that of the depth of r²SCAN's 1s level, for the metals too. A shift with the hole comes from the cost in total energy of taking an electron from one atom's O 1s, In 3d, Ga 2p or Zn 2p shell and out of the cell, while the valence electrons relax, without spin, and the atoms and the other core electrons are held. That cost less the 1s level's depth is set against its mean over eight O, or two atoms of that metal, drawn at random from the perfect cell, and the difference is added to the initial-state shift. A defect's cell is aligned with the perfect one on the levels of the half of the atoms that lie furthest from the defect. The atoms described are any hydroxyl's O, the nearest metal to any H on metal and, where electrons are trapped, the nearby metal or pair of metals whose spheres gain most s electrons in r²SCAN. Beside an H, those must also match the metals that hold the electrons in our DFT code. If that leaves no O or no metal, the most changed one is added, which is that within 4 Å whose 1s level the defect moves most, up or down. In, Ga and Zn count as bonded to O within 2.65, 2.35 and 2.5 Å, and to H within 2.45, 2.2 and 2.25, and H to O within 1.3. An initial-state shift can have the wrong sign beside a defect: in our first 450 or so defects, r²SCAN's hole added 0.4 to 1.0 eV at a hydroxyl, and took 0.3 to 1.0 eV from a metal with trapped electrons, 0.2 ± 0.1 from a hydride's metal and 0.1 ± 0.2 from an O beside a vacancy. Beside a charged defect that was alone, with no free carriers, the shifts would be roughly 0.2 eV higher for each positive charge and lower for each negative one, which can be 100% of them, and that isn't added. The few drawn atoms leave the zero of the shifts with a hole unsure by about 0.04 eV, or 8% of a shift of 0.5 eV. In five defects' cells, a cutoff of 600 eV or four k-points moved r²SCAN's shifts by at most 0.01 eV, or 2% of their mean size. Between gases, such shifts were within about 5% of those of PySCF with all electrons, though each metal had only two or three gases. No larger cell was tried, and no second code has repeated a film. Against hydroxyls' measured O 1s shifts in eight crystalline hydroxides and oxyhydroxides, r²SCAN's were 14% (0.16 eV) off on average, mostly too small, which passes our bar of 25%. LAK's and HSE06's were 12% off. In amorphous InGaZnO₄, ZnGa₂O₄ and ZnAl₂O₄, seven separations of O 1s from a metal's line, less the same in that metal's own oxide, were 92% (0.23 eV) off in r²SCAN, which misses that bar, though the sources themselves scatter by 0.1 to 0.3 eV. The shifts of metal–metal bonds in GaSe and InSe had the right sign and were 33% too small, but are too few for a test. No shift at a vacancy or a hydride was checked. Sites with no such form, which can be most of them, give no value. Two sites that lead to one form count once, and a quantity is over those that have it in all its methods. The methods share their atoms, so they can agree on a difference that is only the sample's scatter."], "members": [{"member": "In:Ga:Zn = 0:1:2, cooled at 30 K/ps", "note": "Over 28 values, with a standard error of about 0.02. In 7, the form leaves a lasting rearrangement of the film.", "r²SCAN": -0.05}, {"member": "In:Ga:Zn = 1:3:6, cooled at 10 K/ps", "note": "Over 33 values, with a standard error of about 0.01. In 4, the form leaves a lasting rearrangement of the film. In 1, the form lies over another that a wider search found at its site. In 3, the form is shallow in r²SCAN, and may ionise in a larger cell.", "r²SCAN": 0.0}, {"member": "In:Ga:Zn = 1:1:2, cooled at 30 K/ps", "note": "Over 32 values, with a standard error of about 0.01. In 6, the form leaves a lasting rearrangement of the film. In 1, the form relaxes to another structure in HSE06. In 1, the form is shallow in r²SCAN, and may ionise in a larger cell.", "r²SCAN": 0.01}, {"member": "In:Ga:Zn = 2:1:2, cooled at 10 K/ps", "note": "Over 27 values, with a standard error of about 0.02. In 5, the form is shallow in r²SCAN, and may ionise in a larger cell. In 1, the form leaves a lasting rearrangement of the film.", "r²SCAN": 0.0}, {"member": "In:Ga:Zn = 3:1:2, cooled at 10 K/ps", "note": "Over 24 values, with a standard error of about 0.02. In 8, the form is shallow in r²SCAN, and may ionise in a larger cell. In 6, the form leaves a lasting rearrangement of the film.", "r²SCAN": 0.01}]}, {"quantity": "the mean over a film of the change from the perfect film in the number of the cell's O with an initial-state shift of over +0.8 eV at charge +2", "methods_and_checks": ["Plane-wave PAW DFT in VASP 6.6.1, with the potentials In_d, Ga_d_GW, Zn, O and H, at 450 eV, in a periodic amorphous cell of about 72 metal atoms, made self-consistent at the one k-point (¼, ¼, ¼). Each run begins with a rough one in PBEsol, which in a charged cell gives a BRMIX warning, as it starts from neutral atoms. Every run is a single point at a structure that r²SCAN relaxed in our DFT code, in a cell that a learned potential had quenched. A defect's structure is a minimum from a search about one site. It needn't be the lowest there, nor its charge the stable one. The cell has one defect for about 100 O, and a uniform background cancels any charge. Its O are matched to the perfect film's by the least movement, which also names any vacant site, and a distance from the defect is from the nearest of that site and its H. r²SCAN and LAK are meta-GGAs, and HSE06 is a screened hybrid. A shift is a core electron's binding energy, as XPS sees it, less its element's mean in the perfect cell. An initial-state shift has no hole, and is that of the depth of r²SCAN's 1s level, for the metals too. A shift with the hole comes from the cost in total energy of taking an electron from one atom's O 1s, In 3d, Ga 2p or Zn 2p shell and out of the cell, while the valence electrons relax, without spin, and the atoms and the other core electrons are held. That cost less the 1s level's depth is set against its mean over eight O, or two atoms of that metal, drawn at random from the perfect cell, and the difference is added to the initial-state shift. A defect's cell is aligned with the perfect one on the levels of the half of the atoms that lie furthest from the defect. The atoms described are any hydroxyl's O, the nearest metal to any H on metal and, where electrons are trapped, the nearby metal or pair of metals whose spheres gain most s electrons in r²SCAN. Beside an H, those must also match the metals that hold the electrons in our DFT code. If that leaves no O or no metal, the most changed one is added, which is that within 4 Å whose 1s level the defect moves most, up or down. In, Ga and Zn count as bonded to O within 2.65, 2.35 and 2.5 Å, and to H within 2.45, 2.2 and 2.25, and H to O within 1.3. An initial-state shift can have the wrong sign beside a defect: in our first 450 or so defects, r²SCAN's hole added 0.4 to 1.0 eV at a hydroxyl, and took 0.3 to 1.0 eV from a metal with trapped electrons, 0.2 ± 0.1 from a hydride's metal and 0.1 ± 0.2 from an O beside a vacancy. Beside a charged defect that was alone, with no free carriers, the shifts would be roughly 0.2 eV higher for each positive charge and lower for each negative one, which can be 100% of them, and that isn't added. The few drawn atoms leave the zero of the shifts with a hole unsure by about 0.04 eV, or 8% of a shift of 0.5 eV. In five defects' cells, a cutoff of 600 eV or four k-points moved r²SCAN's shifts by at most 0.01 eV, or 2% of their mean size. Between gases, such shifts were within about 5% of those of PySCF with all electrons, though each metal had only two or three gases. No larger cell was tried, and no second code has repeated a film. Against hydroxyls' measured O 1s shifts in eight crystalline hydroxides and oxyhydroxides, r²SCAN's were 14% (0.16 eV) off on average, mostly too small, which passes our bar of 25%. LAK's and HSE06's were 12% off. In amorphous InGaZnO₄, ZnGa₂O₄ and ZnAl₂O₄, seven separations of O 1s from a metal's line, less the same in that metal's own oxide, were 92% (0.23 eV) off in r²SCAN, which misses that bar, though the sources themselves scatter by 0.1 to 0.3 eV. The shifts of metal–metal bonds in GaSe and InSe had the right sign and were 33% too small, but are too few for a test. No shift at a vacancy or a hydride was checked. Sites with no such form, which can be most of them, give no value. Two sites that lead to one form count once, and a quantity is over those that have it in all its methods. The methods share their atoms, so they can agree on a difference that is only the sample's scatter."], "members": [{"member": "In:Ga:Zn = 0:1:2, cooled at 30 K/ps", "note": "Over 31 values, with a standard error of about 0.28. In 6, the form lies over another that a wider search found at its site. In 18, the form leaves a lasting rearrangement of the film.", "r²SCAN": 0.9}, {"member": "In:Ga:Zn = 1:3:6, cooled at 10 K/ps", "note": "Over 37 values, with a standard error of about 0.33. In 10, the form lies over another that a wider search found at its site. In 20, the form leaves a lasting rearrangement of the film. In 1, the form relaxes to another structure in HSE06.", "r²SCAN": 1.46}, {"member": "In:Ga:Zn = 1:1:2, cooled at 30 K/ps", "note": "Over 35 values, with a standard error of about 0.23. In 18, the form leaves a lasting rearrangement of the film. In 1, the form relaxes to another structure in HSE06. In 6, the form lies over another that a wider search found at its site.", "r²SCAN": 1.26}, {"member": "In:Ga:Zn = 2:1:2, cooled at 10 K/ps", "note": "Over 31 values, with a standard error of about 0.20. In 12, the form leaves a lasting rearrangement of the film. In 7, the form lies over another that a wider search found at its site."}, {"member": "In:Ga:Zn = 3:1:2, cooled at 10 K/ps", "note": "Over 29 values, with a standard error of about 0.24. In 2, the form lies over another that a wider search found at its site. In 10, the form leaves a lasting rearrangement of the film. In 1, the form relaxes to another structure in HSE06.", "r²SCAN": 0.34}]}, {"quantity": "the mean over a film of the change from the perfect film in the number of the cell's O with an initial-state shift of over +0.8 eV at charge 0", "methods_and_checks": ["Plane-wave PAW DFT in VASP 6.6.1, with the potentials In_d, Ga_d_GW, Zn, O and H, at 450 eV, in a periodic amorphous cell of about 72 metal atoms, made self-consistent at the one k-point (¼, ¼, ¼). Each run begins with a rough one in PBEsol, which in a charged cell gives a BRMIX warning, as it starts from neutral atoms. Every run is a single point at a structure that r²SCAN relaxed in our DFT code, in a cell that a learned potential had quenched. A defect's structure is a minimum from a search about one site. It needn't be the lowest there, nor its charge the stable one. The cell has one defect for about 100 O, and a uniform background cancels any charge. Its O are matched to the perfect film's by the least movement, which also names any vacant site, and a distance from the defect is from the nearest of that site and its H. r²SCAN and LAK are meta-GGAs, and HSE06 is a screened hybrid. A shift is a core electron's binding energy, as XPS sees it, less its element's mean in the perfect cell. An initial-state shift has no hole, and is that of the depth of r²SCAN's 1s level, for the metals too. A shift with the hole comes from the cost in total energy of taking an electron from one atom's O 1s, In 3d, Ga 2p or Zn 2p shell and out of the cell, while the valence electrons relax, without spin, and the atoms and the other core electrons are held. That cost less the 1s level's depth is set against its mean over eight O, or two atoms of that metal, drawn at random from the perfect cell, and the difference is added to the initial-state shift. A defect's cell is aligned with the perfect one on the levels of the half of the atoms that lie furthest from the defect. The atoms described are any hydroxyl's O, the nearest metal to any H on metal and, where electrons are trapped, the nearby metal or pair of metals whose spheres gain most s electrons in r²SCAN. Beside an H, those must also match the metals that hold the electrons in our DFT code. If that leaves no O or no metal, the most changed one is added, which is that within 4 Å whose 1s level the defect moves most, up or down. In, Ga and Zn count as bonded to O within 2.65, 2.35 and 2.5 Å, and to H within 2.45, 2.2 and 2.25, and H to O within 1.3. An initial-state shift can have the wrong sign beside a defect: in our first 450 or so defects, r²SCAN's hole added 0.4 to 1.0 eV at a hydroxyl, and took 0.3 to 1.0 eV from a metal with trapped electrons, 0.2 ± 0.1 from a hydride's metal and 0.1 ± 0.2 from an O beside a vacancy. Beside a charged defect that was alone, with no free carriers, the shifts would be roughly 0.2 eV higher for each positive charge and lower for each negative one, which can be 100% of them, and that isn't added. The few drawn atoms leave the zero of the shifts with a hole unsure by about 0.04 eV, or 8% of a shift of 0.5 eV. In five defects' cells, a cutoff of 600 eV or four k-points moved r²SCAN's shifts by at most 0.01 eV, or 2% of their mean size. Between gases, such shifts were within about 5% of those of PySCF with all electrons, though each metal had only two or three gases. No larger cell was tried, and no second code has repeated a film. Against hydroxyls' measured O 1s shifts in eight crystalline hydroxides and oxyhydroxides, r²SCAN's were 14% (0.16 eV) off on average, mostly too small, which passes our bar of 25%. LAK's and HSE06's were 12% off. In amorphous InGaZnO₄, ZnGa₂O₄ and ZnAl₂O₄, seven separations of O 1s from a metal's line, less the same in that metal's own oxide, were 92% (0.23 eV) off in r²SCAN, which misses that bar, though the sources themselves scatter by 0.1 to 0.3 eV. The shifts of metal–metal bonds in GaSe and InSe had the right sign and were 33% too small, but are too few for a test. No shift at a vacancy or a hydride was checked. Sites with no such form, which can be most of them, give no value. Two sites that lead to one form count once, and a quantity is over those that have it in all its methods. The methods share their atoms, so they can agree on a difference that is only the sample's scatter."], "members": [{"member": "In:Ga:Zn = 0:1:2, cooled at 30 K/ps", "note": "Over 28 values, with a standard error of about 0.17. In 7, the form leaves a lasting rearrangement of the film.", "r²SCAN": -0.36}, {"member": "In:Ga:Zn = 1:3:6, cooled at 10 K/ps", "note": "Over 33 values, with a standard error of about 0.17. In 4, the form leaves a lasting rearrangement of the film. In 1, the form lies over another that a wider search found at its site. In 3, the form is shallow in r²SCAN, and may ionise in a larger cell.", "r²SCAN": 0.21}, {"member": "In:Ga:Zn = 1:1:2, cooled at 30 K/ps", "note": "Over 32 values, with a standard error of about 0.16. In 6, the form leaves a lasting rearrangement of the film. In 1, the form relaxes to another structure in HSE06. In 1, the form is shallow in r²SCAN, and may ionise in a larger cell.", "r²SCAN": 0.44}, {"member": "In:Ga:Zn = 2:1:2, cooled at 10 K/ps", "note": "Over 27 values, with a standard error of about 0.18. In 5, the form is shallow in r²SCAN, and may ionise in a larger cell. In 1, the form leaves a lasting rearrangement of the film.", "r²SCAN": -0.3}, {"member": "In:Ga:Zn = 3:1:2, cooled at 10 K/ps", "note": "Over 24 values, with a standard error of about 0.16. In 8, the form is shallow in r²SCAN, and may ionise in a larger cell. In 6, the form leaves a lasting rearrangement of the film.", "r²SCAN": -0.33}]}, {"quantity": "the mean over a film of the In 3d shift of a metal with a share of the trapped electrons at charge 0, with the hole, in eV", "methods_and_checks": ["Plane-wave PAW DFT in VASP 6.6.1, with the potentials In_d, Ga_d_GW, Zn, O and H, at 450 eV, in a periodic amorphous cell of about 72 metal atoms, made self-consistent at the one k-point (¼, ¼, ¼). Each run begins with a rough one in PBEsol, which in a charged cell gives a BRMIX warning, as it starts from neutral atoms. Every run is a single point at a structure that r²SCAN relaxed in our DFT code, in a cell that a learned potential had quenched. A defect's structure is a minimum from a search about one site. It needn't be the lowest there, nor its charge the stable one. The cell has one defect for about 100 O, and a uniform background cancels any charge. Its O are matched to the perfect film's by the least movement, which also names any vacant site, and a distance from the defect is from the nearest of that site and its H. r²SCAN and LAK are meta-GGAs, and HSE06 is a screened hybrid. A shift is a core electron's binding energy, as XPS sees it, less its element's mean in the perfect cell. An initial-state shift has no hole, and is that of the depth of r²SCAN's 1s level, for the metals too. A shift with the hole comes from the cost in total energy of taking an electron from one atom's O 1s, In 3d, Ga 2p or Zn 2p shell and out of the cell, while the valence electrons relax, without spin, and the atoms and the other core electrons are held. That cost less the 1s level's depth is set against its mean over eight O, or two atoms of that metal, drawn at random from the perfect cell, and the difference is added to the initial-state shift. A defect's cell is aligned with the perfect one on the levels of the half of the atoms that lie furthest from the defect. The atoms described are any hydroxyl's O, the nearest metal to any H on metal and, where electrons are trapped, the nearby metal or pair of metals whose spheres gain most s electrons in r²SCAN. Beside an H, those must also match the metals that hold the electrons in our DFT code. If that leaves no O or no metal, the most changed one is added, which is that within 4 Å whose 1s level the defect moves most, up or down. In, Ga and Zn count as bonded to O within 2.65, 2.35 and 2.5 Å, and to H within 2.45, 2.2 and 2.25, and H to O within 1.3. An initial-state shift can have the wrong sign beside a defect: in our first 450 or so defects, r²SCAN's hole added 0.4 to 1.0 eV at a hydroxyl, and took 0.3 to 1.0 eV from a metal with trapped electrons, 0.2 ± 0.1 from a hydride's metal and 0.1 ± 0.2 from an O beside a vacancy. Beside a charged defect that was alone, with no free carriers, the shifts would be roughly 0.2 eV higher for each positive charge and lower for each negative one, which can be 100% of them, and that isn't added. The few drawn atoms leave the zero of the shifts with a hole unsure by about 0.04 eV, or 8% of a shift of 0.5 eV. In five defects' cells, a cutoff of 600 eV or four k-points moved r²SCAN's shifts by at most 0.01 eV, or 2% of their mean size. Between gases, such shifts were within about 5% of those of PySCF with all electrons, though each metal had only two or three gases. No larger cell was tried, and no second code has repeated a film. Against hydroxyls' measured O 1s shifts in eight crystalline hydroxides and oxyhydroxides, r²SCAN's were 14% (0.16 eV) off on average, mostly too small, which passes our bar of 25%. LAK's and HSE06's were 12% off. In amorphous InGaZnO₄, ZnGa₂O₄ and ZnAl₂O₄, seven separations of O 1s from a metal's line, less the same in that metal's own oxide, were 92% (0.23 eV) off in r²SCAN, which misses that bar, though the sources themselves scatter by 0.1 to 0.3 eV. The shifts of metal–metal bonds in GaSe and InSe had the right sign and were 33% too small, but are too few for a test. No shift at a vacancy or a hydride was checked. Sites with no such form, which can be most of them, give no value. Two sites that lead to one form count once, and a quantity is over those that have it in all its methods. The methods share their atoms, so they can agree on a difference that is only the sample's scatter."], "members": [{"member": "In:Ga:Zn = 1:3:6, cooled at 10 K/ps", "note": "Over 5 values, with a standard error of about 0.17. In 2, the form is shallow in r²SCAN, and may ionise in a larger cell.", "r²SCAN": -0.3, "LAK": -0.29, "HSE06": -0.38}, {"member": "In:Ga:Zn = 1:1:2, cooled at 30 K/ps", "note": "Over 17 values, with a standard error of about 0.05. In 1, the form relaxes to another structure in HSE06. In 1, the form is shallow in r²SCAN, and may ionise in a larger cell. In 2, the form leaves a lasting rearrangement of the film.", "r²SCAN": -0.27, "LAK": -0.28, "HSE06": -0.32}, {"member": "In:Ga:Zn = 2:1:2, cooled at 10 K/ps", "note": "Over 20 values, with a standard error of about 0.06. In 5, the form is shallow in r²SCAN, and may ionise in a larger cell.", "r²SCAN": -0.34, "LAK": -0.35, "HSE06": -0.41}, {"member": "In:Ga:Zn = 3:1:2, cooled at 10 K/ps", "note": "Over 31 values, with a standard error of about 0.04. In 11, the form is shallow in r²SCAN, and may ionise in a larger cell. In 9, the form leaves a lasting rearrangement of the film.", "r²SCAN": -0.34, "LAK": -0.35, "HSE06": -0.41}], "agreement": {"margin": 0.23, "all methods": {"on_each_member's_sign": {"agree": 4, "disagree": 0}, "on_each_pair's_order": {"agree": 0, "disagree": 0, "too_close_to_tell": 6}}, "LAK against r²SCAN": {"on_each_member's_sign": {"agree": 4, "disagree": 0}, "on_each_pair's_order": {"agree": 0, "disagree": 0, "too_close_to_tell": 6}, "mean_difference": -0.005, "mean_absolute_difference_as_percent_of_the_mean_size": 3.2, "mean_absolute_difference_in_changes_between_members_as_percent_of_their_mean_size": null}, "HSE06 against r²SCAN": {"on_each_member's_sign": {"agree": 4, "disagree": 0}, "on_each_pair's_order": {"agree": 0, "disagree": 0, "too_close_to_tell": 6}, "mean_difference": -0.0675, "mean_absolute_difference_as_percent_of_the_mean_size": 21.6, "mean_absolute_difference_in_changes_between_members_as_percent_of_their_mean_size": null}}}, {"quantity": "the mean over a film of the In 3d shift of the most changed metal within 4 Å at charge +2, with the hole, in eV", "methods_and_checks": ["Plane-wave PAW DFT in VASP 6.6.1, with the potentials In_d, Ga_d_GW, Zn, O and H, at 450 eV, in a periodic amorphous cell of about 72 metal atoms, made self-consistent at the one k-point (¼, ¼, ¼). Each run begins with a rough one in PBEsol, which in a charged cell gives a BRMIX warning, as it starts from neutral atoms. Every run is a single point at a structure that r²SCAN relaxed in our DFT code, in a cell that a learned potential had quenched. A defect's structure is a minimum from a search about one site. It needn't be the lowest there, nor its charge the stable one. The cell has one defect for about 100 O, and a uniform background cancels any charge. Its O are matched to the perfect film's by the least movement, which also names any vacant site, and a distance from the defect is from the nearest of that site and its H. r²SCAN and LAK are meta-GGAs, and HSE06 is a screened hybrid. A shift is a core electron's binding energy, as XPS sees it, less its element's mean in the perfect cell. An initial-state shift has no hole, and is that of the depth of r²SCAN's 1s level, for the metals too. A shift with the hole comes from the cost in total energy of taking an electron from one atom's O 1s, In 3d, Ga 2p or Zn 2p shell and out of the cell, while the valence electrons relax, without spin, and the atoms and the other core electrons are held. That cost less the 1s level's depth is set against its mean over eight O, or two atoms of that metal, drawn at random from the perfect cell, and the difference is added to the initial-state shift. A defect's cell is aligned with the perfect one on the levels of the half of the atoms that lie furthest from the defect. The atoms described are any hydroxyl's O, the nearest metal to any H on metal and, where electrons are trapped, the nearby metal or pair of metals whose spheres gain most s electrons in r²SCAN. Beside an H, those must also match the metals that hold the electrons in our DFT code. If that leaves no O or no metal, the most changed one is added, which is that within 4 Å whose 1s level the defect moves most, up or down. In, Ga and Zn count as bonded to O within 2.65, 2.35 and 2.5 Å, and to H within 2.45, 2.2 and 2.25, and H to O within 1.3. An initial-state shift can have the wrong sign beside a defect: in our first 450 or so defects, r²SCAN's hole added 0.4 to 1.0 eV at a hydroxyl, and took 0.3 to 1.0 eV from a metal with trapped electrons, 0.2 ± 0.1 from a hydride's metal and 0.1 ± 0.2 from an O beside a vacancy. Beside a charged defect that was alone, with no free carriers, the shifts would be roughly 0.2 eV higher for each positive charge and lower for each negative one, which can be 100% of them, and that isn't added. The few drawn atoms leave the zero of the shifts with a hole unsure by about 0.04 eV, or 8% of a shift of 0.5 eV. In five defects' cells, a cutoff of 600 eV or four k-points moved r²SCAN's shifts by at most 0.01 eV, or 2% of their mean size. Between gases, such shifts were within about 5% of those of PySCF with all electrons, though each metal had only two or three gases. No larger cell was tried, and no second code has repeated a film. Against hydroxyls' measured O 1s shifts in eight crystalline hydroxides and oxyhydroxides, r²SCAN's were 14% (0.16 eV) off on average, mostly too small, which passes our bar of 25%. LAK's and HSE06's were 12% off. In amorphous InGaZnO₄, ZnGa₂O₄ and ZnAl₂O₄, seven separations of O 1s from a metal's line, less the same in that metal's own oxide, were 92% (0.23 eV) off in r²SCAN, which misses that bar, though the sources themselves scatter by 0.1 to 0.3 eV. The shifts of metal–metal bonds in GaSe and InSe had the right sign and were 33% too small, but are too few for a test. No shift at a vacancy or a hydride was checked. Sites with no such form, which can be most of them, give no value. Two sites that lead to one form count once, and a quantity is over those that have it in all its methods. The methods share their atoms, so they can agree on a difference that is only the sample's scatter."], "members": [{"member": "In:Ga:Zn = 1:3:6, cooled at 10 K/ps", "note": "Over 6 values, with a standard error of about 0.11. In 4, the form leaves a lasting rearrangement of the film.", "r²SCAN": 0.47, "LAK": 0.48, "HSE06": 0.53}, {"member": "In:Ga:Zn = 1:1:2, cooled at 30 K/ps", "note": "Over 7 values, with a standard error of about 0.17. In 5, the form leaves a lasting rearrangement of the film.", "r²SCAN": 0.23, "LAK": 0.22, "HSE06": 0.29}, {"member": "In:Ga:Zn = 2:1:2, cooled at 10 K/ps", "note": "Over 15 values, with a standard error of about 0.07. In 6, the form leaves a lasting rearrangement of the film. In 3, the form lies over another that a wider search found at its site.", "r²SCAN": 0.55, "LAK": 0.56, "HSE06": 0.6}, {"member": "In:Ga:Zn = 3:1:2, cooled at 10 K/ps", "note": "Over 17 values, with a standard error of about 0.05. In 5, the form leaves a lasting rearrangement of the film. In 1, the form relaxes to another structure in HSE06.", "r²SCAN": 0.44, "LAK": 0.45, "HSE06": 0.48}], "agreement": {"margin": 0.24, "all methods": {"on_each_member's_sign": {"agree": 3, "disagree": 0, "too_close_to_tell": 1}, "on_each_pair's_order": {"agree": 1, "disagree": 0, "too_close_to_tell": 5}}, "LAK against r²SCAN": {"on_each_member's_sign": {"agree": 3, "disagree": 0, "too_close_to_tell": 1}, "on_each_pair's_order": {"agree": 1, "disagree": 0, "too_close_to_tell": 5}, "mean_difference": 0.005, "mean_absolute_difference_as_percent_of_the_mean_size": 2.4, "mean_absolute_difference_in_changes_between_members_as_percent_of_their_mean_size": null}, "HSE06 against r²SCAN": {"on_each_member's_sign": {"agree": 3, "disagree": 0, "too_close_to_tell": 1}, "on_each_pair's_order": {"agree": 1, "disagree": 0, "too_close_to_tell": 5}, "mean_difference": 0.0525, "mean_absolute_difference_as_percent_of_the_mean_size": 12.4, "mean_absolute_difference_in_changes_between_members_as_percent_of_their_mean_size": null}}}]}